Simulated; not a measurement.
{"formula": "Hg", "space_group": "R-3m", "property": "relaxed structure and formation energy", "method": {"name": "r²SCAN", "program": "dft", "known_error": "On elements in our tests, it missed measured volumes by 1.5% on average. Its competing phases and elements may have used any of our builds. Put on one zero, their energies agreed within 0.13 meV per atom in nine of ten, but about one magnetic run in fifty ended in another state."}, "notes": ["The values with spin–orbit coupling rest on a further run, with no atom moved. All the others leave it out.", "The hull is built from a list of measured and predicted phases of these elements, in the same method. Most of those were relaxed by a learned potential and then loosely by DFT, which in a few left the potential's cell as it was.", "The states at the Fermi level are averaged over about 0.1 eV.", "A real form can lie above another if it is made at high pressure or temperature. DFT can also misrank two forms, as r²SCAN puts rutile above anatase, and hcp Co above bcc."], "caution": "Some of these results are doubtful; see the notes after them.", "structure": {"cell": {"a": 3.953, "c": 5.983}, "sites": [["Hg", "3a", 0, 0, 0]], "relaxed_in": "r²SCAN", "before_relaxation": {"source": "a measured one from the Crystallography Open Database", "space_group": "R-3m", "cell": {"a": 3.469, "c": 6.72}, "sites": [["Hg", "3a", 0, 0, 0]]}}, "values": {"formation_energy_eV_per_atom": 0.0, "energy_above_hull_meV_per_atom": 6, "cohesive_energy_eV_per_atom": 0.46, "band_gap_eV": 0.0, "states_at_fermi_level_per_eV_per_atom": 0.3, "unenhanced_sommerfeld_coefficient_mJ_per_K2_per_mol_of_atoms": 0.7, "density_g_per_cm3": 12.34, "volume_Å3_per_atom": 26.99, "magnetic_order": "none", "formation_energy_with_spin_orbit_eV_per_atom": -0.001, "band_gap_with_spin_orbit_eV": 0.0, "states_at_fermi_level_with_spin_orbit_per_eV_per_atom": 0.3, "dimensions_of_bonding": 3, "is_polar": false, "nearest_neighbours_Å": {"Hg–Hg": 3.03}, "neighbours": {"Hg": "6 Hg at 3.03 Å [octahedron, angles 81 to 99°]"}}, "measured": ["The calculation began from the structure of COD 1538834 (Transactions of the American Institute of Mining, Metallurgical and Petroleum Engineers 89, 575, 1930).", "Measured: Sommerfeld coefficient 1.79 mJ/(K²·mol of atoms) (α).", "Measured: Sommerfeld coefficient 1.8 mJ/(K²·mol of atoms) (rhombohedral).", "Measured: band gap 0 eV (solid, a metal, no gap).", "Measured: cohesive energy 68 kJ/mol (solid).", "Measured: cohesive energy 0.65 eV per atom (solid, 0 K).", "Measured: cohesive energy 0.67 eV per atom (solid, 0 K).", "Measured: density 14.2 g/cm³ (rhombohedral, 220 K).", "Measured: density 14.193 g/cm³ (rhombohedral A10, 234 K).", "Measured: volume 23.35 Å³/atom (diffraction)."], "notes_on_the_results": {"notes": ["DFT reaches this structure both by itself and after a learned potential has taken the relaxation's first steps. No distortion of lower symmetry was looked for, except any that an order of spins or orbitals brings, so the crystal may be unstable against one.", "The crystal's relaxation moved far from the starting structure.", "Its volume ends 16% larger and its cell's a ends 14% longer than in the measured structure from which it began, which is beyond the usual error.", "The formation energy is relative to solid Hg.", "The crystal lies 6 meV per atom above another structure of this formula, one from the Materials Project in space group I4/mmm. That structure has a formation energy of −0.006 eV per atom and 27.0 Å³ per atom, and is listed with 1 atom in its primitive cell. On its own mesh of k-points, that structure's gap is zero in r²SCAN. The Materials Project or the COD lists a sample in that space group.", "No lower state came from starting with parallel spins."]}, "run_times": {"relaxation_and_ground_state": ["The learned potential PET-MAD, first guess at the structure, which DFT may not use (1 atom): 14 s on 4 vCPUs (AMD EPYC).", "r²SCAN single point, 6 runs (1 atom): from 4 s (400 k-points, spin-polarised) to 6 s (14×14×14 k-mesh, spin-polarised, light settings) on 4 vCPUs (AMD EPYC), summing to 28 s.", "r²SCAN relaxation, 7 runs (1 atom): from 5 s (12×12×12 k-mesh, 2 steps) to 23 s (22×22×22 k-mesh, 8 steps) on 4 vCPUs (AMD EPYC), summing to 85 s.", "r²SCAN single point with band energies (1 atom, 2,048 k-points, bands at 837 k-points): 6 s on 4 vCPUs (AMD EPYC).", "r²SCAN single point with density of states (1 atom, 5,400 k-points): 10 s on 4 vCPUs (AMD EPYC).", "r²SCAN+SOC single point with density of states (1 atom, 5,400 k-points): 15 s on 4 vCPUs (AMD EPYC).", "Together these used 11 vCPU-minutes."]}}